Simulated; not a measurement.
{"formula": "ZnTa2O6", "space_group": "Imm2", "property": "elastic stiffness", "method": {"name": "r²SCAN, from the stresses under strains of about 1% with the atoms relaxed, at 0 K", "program": "dft", "known_error": "In our tests of r²SCAN on semiconductors and insulators without moments, the bulk modulus was typically 6% from the measured one (167 crystals), and the shear modulus 4%, mostly too high (57)."}, "notes": ["The constants are the independent ones, in Voigt's notation, with x along a and y in the plane of a and b.", "The first three moduli are a polycrystal's, as Hill's means of Reuss's and Voigt's bounds, and they give the sound speeds and the Debye temperature. The hydrostatic bulk modulus is a single crystal's, in the limit of zero pressure. The minimum conductivity is Cahill's estimate of what vibrations alone would carry in the same solid fully disordered, at high temperature, and isn't the crystal's.", "An elastically stable crystal can still have unstable vibrations.", "The values leave out spin–orbit coupling.", "The remaining notes are on the crystal's structure and ground state.", "In a wide-gap oxide of Ti, V, Nb, Ta, Mo or W, the gap in r²SCAN is typically 0 to 15% below the measured edge of absorption, by our tests."], "caution": "Some of these results are doubtful; see the notes after them.", "values": {"bulk_modulus_GPa": 192, "shear_modulus_GPa": 80.2, "young_modulus_GPa": 211, "poisson_ratio": 0.32, "elastically_stable": true, "elastic_constants_GPa": {"C11": 406, "C12": 48.9, "C13": 177, "C22": 418, "C23": 82.5, "C33": 296, "C44": 80.0, "C55": 77.9, "C66": 33.0}, "density_g_per_cm3": 8.01, "hydrostatic_bulk_modulus_GPa": 191, "bulk_modulus_bounds_GPa": [191, 193], "shear_modulus_bounds_GPa": [68.1, 92.3], "universal_anisotropy_index": 1.8, "bulk_over_shear_modulus": 2.39, "young_moduli_along_x_y_z_GPa": [301, 395, 210], "linear_compressibilities_along_x_y_z_per_TPa": [1.34, 1.83, 2.06], "longitudinal_sound_speed_km_per_s": 6.11, "transverse_sound_speed_km_per_s": 3.16, "mean_sound_speed_km_per_s": 3.54, "debye_temperature_K": 460, "minimum_lattice_thermal_conductivity_W_per_m_K": 1.3}, "structure": {"cell": {"a": 5.625, "b": 7.483, "c": 5.152}, "sites": [["Zn", "2a", 0, 0, 0], ["Ta", "4d", 0, 0.2562, 0.4681], ["O", "2a", 0, 0, 0.6196], ["O", "2b", 0, 0.5, 0.352], ["O", "8e", 0.2277, 0.1842, 0.1815]], "relaxed_in": "r²SCAN", "starting_structure": "a calculated one from the Materials Project"}, "ground_state": {"method": "r²SCAN", "program": "dft", "energy_above_hull_meV_per_atom": 47, "magnetic_order": "none"}, "notes_on_the_results": {"notes": ["The crystal is so anisotropic that its polycrystal's shear modulus, and what follows from that, is only a rough guide.", "The remaining notes are on the crystal's structure and ground state.", "The crystal's relaxation began in space group Pmn2_1 with 18 atoms in the primitive cell, and ended within 0.03 Å of the higher symmetry of space group Imm2.", "The crystal lies 47 meV per atom above another structure of this formula, a measured one (COD 2002311) in space group Pbcn."]}, "run_times": {"this_property": ["r²SCAN relaxation in a fixed cell for the elastic constants, 6 runs (9 atoms, 192 k-points): from 10 s (6 steps) to 15 s (7 steps) on 16 vCPUs (AMD EPYC), summing to 76 s.", "r²SCAN relaxation in a fixed cell for the elastic constants (9 atoms, 192 k-points, 1 step): 10 s on 4 vCPUs (AMD EPYC).", "Together these used 21 vCPU-minutes."]}}